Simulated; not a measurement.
{"formula": "YBi(AsO4)2", "space_group": "I-4m2", "property": "elastic stiffness", "method": {"name": "r²SCAN, from the stresses under strains of about 1% with the atoms relaxed, at 0 K", "program": "dft", "known_error": "In our tests of r²SCAN on semiconductors and insulators without moments, the bulk modulus was typically 6% from the measured one (167 crystals), and the shear modulus 4%, mostly too high (57)."}, "notes": ["The constants are the independent ones, in Voigt's notation, with x along a and y in the plane of a and b.", "The first three moduli are a polycrystal's, as Hill's means of Reuss's and Voigt's bounds, and they give the sound speeds and the Debye temperature. The hydrostatic bulk modulus is a single crystal's, in the limit of zero pressure. The minimum conductivity is Cahill's estimate of what vibrations alone would carry in the same solid fully disordered, at high temperature, and isn't the crystal's.", "An elastically stable crystal can still have unstable vibrations.", "The values leave out spin–orbit coupling.", "The remaining notes are on the crystal's structure and ground state.", "With spin–orbit coupling a gap in r²SCAN is usually too narrow, so it needn't be nearer the real one than the gap without."], "caution": "Some of these results are doubtful; see the notes after them.", "values": {"bulk_modulus_GPa": 130, "shear_modulus_GPa": 47.8, "young_modulus_GPa": 128, "poisson_ratio": 0.34, "elastically_stable": true, "elastic_constants_GPa": {"C11": 226, "C12": 40.9, "C13": 91.5, "C33": 309, "C44": 50.9, "C66": 13.5}, "density_g_per_cm3": 5.83, "hydrostatic_bulk_modulus_GPa": 127, "bulk_modulus_bounds_GPa": [127, 134], "shear_modulus_bounds_GPa": [36.7, 58.8], "universal_anisotropy_index": 3.1, "bulk_over_shear_modulus": 2.73, "young_moduli_along_x_y_z_GPa": [198, 198, 246], "linear_compressibilities_along_x_y_z_per_TPa": [3.31, 3.31, 1.28], "longitudinal_sound_speed_km_per_s": 5.77, "transverse_sound_speed_km_per_s": 2.86, "mean_sound_speed_km_per_s": 3.21, "debye_temperature_K": 400, "minimum_lattice_thermal_conductivity_W_per_m_K": 1.1}, "structure": {"cell": {"a": 7.176, "c": 6.371}, "sites": [["Y", "2a", 0, 0, 0], ["Bi", "2c", 0, 0.5, 0.25], ["As", "2b", 0, 0, 0.5], ["As", "2d", 0, 0.5, 0.75], ["O", "8i", 0.1764, 0, 0.676], ["O", "8i", 0.3171, 0, 0.0825]], "relaxed_in": "r²SCAN", "starting_structure": "a calculated one, made by putting other elements into a structure from the Materials Project or the Crystallography Open Database and relaxing it with the learned potential PET-OMat"}, "ground_state": {"method": "r²SCAN", "program": "dft", "energy_above_hull_meV_per_atom": 13, "magnetic_order": "none"}, "notes_on_the_results": {"notes": ["The crystal is so anisotropic that its polycrystal's shear modulus, and what follows from that, is only a rough guide.", "The remaining notes are on the crystal's structure and ground state.", "Without spin–orbit coupling, a wide gap in r²SCAN of an oxide of Bi is typically within about 10% of the measured edge of absorption."]}, "run_times": {"this_property": ["r²SCAN relaxation in a fixed cell for the elastic constants, 4 runs (12 atoms, 5×5×5 k-mesh): from 12 s (4 steps) to 25 s (6 steps) on 16 vCPUs (AMD EPYC), summing to 76 s.", "r²SCAN relaxation in a fixed cell for the elastic constants (12 atoms, 5×5×5 k-mesh, 2 steps): 17 s on 4 vCPUs (AMD EPYC).", "Together these used 21 vCPU-minutes."]}}